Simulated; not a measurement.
{"formula": "Cu2SnS3", "space_group": "Cc", "property": "the optical frequencies, with the atoms that move in each", "method": {"name": "lattice dynamics at Γ, starting from the crystal as relaxed in rev-vdW-DF2", "program": "VASP 6.6.1", "run_in": "rev-vdW-DF2", "as_run": ["VASP calculated the vibrations at Γ from displacements in rev-vdW-DF2, for the relaxed crystal."], "in_general": "The harmonic frequencies at the zone centre of the primitive cell are calculated in the ground state's own method and magnetic order, for a metal or an insulator. They leave out the longitudinal shift, anharmonicity and the rest of the zone, so they can't show that a crystal is stable. Against 15 or more crystals' measurements, r²SCAN's and HSE06's highest frequency was typically 2 or 3% off, more if soft. Our DFT code gives the force constants, or VASP the forces on displaced atoms, from which our own scripts take them. The scripts impose the crystal's symmetry and the acoustic sum rule, and find the modes."}, "notes": ["VASP calculated the vibrations at Γ from displacements in rev-vdW-DF2, for the relaxed crystal."], "values": {"lowest_optical_vibration_at_Γ_in_cm⁻¹": 53, "highest_vibration_at_Γ_without_the_longitudinal_shift_in_cm⁻¹": 335}, "structure": {"cell": {"a": 6.671, "b": 11.552, "c": 6.702, "beta": 109.67}, "sites": [["Cu", "4a", 0, 0.081, 0], ["Cu", "4a", 0.0115, 0.2479, 0.4996], ["Sn", "4a", 0.0214, 0.407, 0.0172], ["S", "4a", 0.3701, 0.0918, 0.1154], ["S", "4a", 0.3762, 0.2623, 0.6368], ["S", "4a", 0.4095, 0.4151, 0.1367]], "relaxed_in": "rev-vdW-DF2", "starting_structure": "a measured one from the Crystallography Open Database"}, "notes_on_the_results": {"notes": ["Optical vibrations at Γ in cm⁻¹, each with the element that has the largest share of its kinetic energy: 53 (48% Cu), 55 (49% Cu), 61 (75% Cu), 69 (60% Cu), 72 (48% Cu), 76 (61% Cu), 84 (61% Cu), 86 (62% Cu), 89 (53% Cu), 90 (51% Cu), 129 (74% Cu), 130 (50% Cu), 142 (83% Cu), 145 (90% Cu), 146 (81% Cu), 225 (79% S), 227 (80% S), 233 (73% S), 243 (77% S), 246 (80% S), 256 (95% S), 263 (88% S), 267 (88% S), 271 (93% S), 274 (83% S), 274 (93% S), 279 (88% S), 283 (87% S), 297 (97% S), 311 (86% S), 316 (87% S), 330 (81% S), 335 (82% S).", "Each element's frequency in cm⁻¹, if one of its atoms moved in every primitive cell, all in step, with the other atoms held, as a root mean square over sites and directions: Cu 127, Sn 153 and S 257. The root mean square of all the frequencies at Γ, with the three acoustic ones as zero, is 205 cm⁻¹."]}, "run_times": {"this_calculation": ["VASP, rev-vdW-DF2 forces in one displaced cell for Γ phonons, 36 runs (12 atoms, 448 k-points): 9.6 to 23 min each on 16 vCPUs, summing to 9.1 h."]}}